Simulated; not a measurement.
{"formula": "La2Pd4CuZn3", "space_group": "P-4m2", "property": "plasma frequency and Fermi velocity", "method": {"name": "r²SCAN", "program": "The DFT code and BoltzTraP2 26.3.1", "known_error": "In our tests on 28 metals, its plasma frequencies missed the measured ones by 13% in the median and were mostly too high, most of all in the magnets Fe and FeSn, at 1.7 and 2.6 times the measured."}, "notes": ["BoltzTraP2 interpolated the bands from 115 irreducible k-points. The sums over the Fermi surface are at 300 K, without spin–orbit coupling. The plasma frequency is Drude's, unscreened. All electrons are taken to have one mean free path λ, which isn't calculated. Correlations that make electrons heavier are left out."], "values": {"plasma_frequency_eV": 4.15, "rms_fermi_velocity_1e5_m_per_s": 5.24, "resistivity_times_mean_free_path_1e-16_ohm_m2": 16.3, "lowest_plasma_frequency_eV": 3.78, "highest_plasma_frequency_eV": 4.32, "resistivity_times_mean_free_path_along_best_axis_1e-16_ohm_m2": 15.3, "resistivity_times_mean_free_path_along_worst_axis_1e-16_ohm_m2": 19.0}, "structure": {"cell": {"a": 4.22, "c": 10.661}, "sites": [["La", "2g", 0, 0.5, 0.2536], ["Pd", "1a", 0, 0, 0], ["Pd", "1b", 0.5, 0.5, 0], ["Pd", "2g", 0, 0.5, 0.6354], ["Cu", "1c", 0.5, 0.5, 0.5], ["Zn", "1d", 0, 0, 0.5], ["Zn", "2g", 0, 0.5, 0.8704]], "relaxed_in": "r²SCAN", "starting_structure": "a calculated one from the Alexandria database"}, "ground_state": {"method": "r²SCAN", "program": "dft", "energy_above_hull_meV_per_atom": 45, "magnetic_order": "none"}, "notes_on_the_results": {"notes": ["The plasma frequency is 4.32 eV in the ab plane and 3.78 along c, with a root mean square of 4.15. On their own k-mesh, these sums have 0.45 states per eV and atom at the Fermi level.", "The resistivity times λ is 15.3 × 10⁻¹⁶ Ω m² in the ab plane and 19.0 along c, with a harmonic mean of 16.3."]}, "run_times": {"this_property": ["r²SCAN single point with band energies (10 atoms, 256 k-points, bands at 50 k-points): 37 s on 4 vCPUs (Intel Xeon).", "r²SCAN single point with band energies, 2 runs (10 atoms, 256 k-points): 10 s (bands at 115 k-points) and 27 s (bands at 320 k-points) on 16 vCPUs (AMD EPYC).", "BoltzTraP2, band interpolation and Boltzmann transport, 2 runs (10 atoms, 8 bands): 5 s (115 irreducible k-points) and 6 s (50 irreducible k-points) on 4 vCPUs (Intel Xeon).", "Together these used 13 vCPU-minutes."]}}